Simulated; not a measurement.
{"formula": "AgCr2Te4", "space_group": "Fd-3m", "property": "Raman spectrum", "method": {"name": "harmonic modes at Γ, from force constants by displacements in r²SCAN+rVV10", "program": "The DFT code, with our own scripts for the modes and their symmetries", "known_error": "In our tests on 8 metals, half of 23 measured Raman lines were met within 2.1%, but three were 13 to 15% off."}, "notes": ["Only a few kinds of bond are examined in naming a mode's motion, so it may also stretch others.", "The lines' areas aren't calculated.", "Scattering by magnons is left out.", "The k-points can move a metal's low modes far: in our tests a denser mesh raised one by half in one metal, and made a large imaginary one real in another.", "The values leave out spin–orbit coupling.", "The remaining notes are on the crystal's structure and ground state.", "r²SCAN+rVV10 can give a metal moments that are too large, or that the real one lacks, and can choose the wrong order."], "caution": "Some of these results are doubtful; see the notes after them.", "structure": {"origin_choice": 2, "cell": {"a": 11.422}, "sites": [["Ag", "8a", 0.125, 0.125, 0.125], ["Cr", "16d", 0.5, 0.5, 0.5], ["Te", "32e", 0.2618, 0.2618, 0.2618]], "relaxed_in": "r²SCAN+rVV10", "starting_structure": "a measured one from the Crystallography Open Database"}, "values": {"lines_allowed_by_symmetry": 5, "strongest_line_cm-1": null, "strongest_line_percent_of_area": null, "strongest_line_efficiency_1e-9_per_cm_per_sr": null, "total_efficiency_1e-9_per_cm_per_sr": null, "lines": [{"frequency_cm-1": 72, "symmetry": "T2g", "kinetic_energy_and_motion": "Ag 65%, Te 35%"}, {"frequency_cm-1": 104, "symmetry": "Eg", "kinetic_energy_and_motion": "Te 100%"}, {"frequency_cm-1": 120, "symmetry": "T2g", "kinetic_energy_and_motion": "Te 96%"}, {"frequency_cm-1": 161, "symmetry": "T2g", "kinetic_energy_and_motion": "Te 69%, Ag 31%; stretches Ag–Te"}, {"frequency_cm-1": 164, "symmetry": "A1g", "kinetic_energy_and_motion": "Te 100%"}], "optical_modes_by_where_symmetry_allows_them": {"Raman": "A1g + Eg + 3T2g", "infrared": "4T1u", "neither Raman nor infrared": "2A2u + 2Eu + T1g + 2T2u"}}, "ground_state": {"method": "r²SCAN+rVV10", "program": "dft", "energy_above_hull_meV_per_atom": 0, "magnetic_order": "ferromagnetic"}, "notes_on_the_results": {"notes": ["In r²SCAN+rVV10 the crystal has no gap, so any laser would be in resonance.", "A separate calculation of its harmonic spectrum, by frozen waves, found no imaginary mode at its own wavevectors.", "The remaining notes are on the crystal's structure and ground state.", "Spin–orbit coupling takes the ground state's density of states at the Fermi level from 0.37 to 0.29 per eV per atom."]}, "run_times": {"this_property": ["r²SCAN+rVV10 finite-difference Γ-point phonons with their ground state (14 atoms, 6×6×6 k-mesh, spin-polarised): 7.8 min on 16 vCPUs (AMD EPYC)."]}}